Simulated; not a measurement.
{"formula": "PdInTe4", "space_group": "C2/m", "property": "one free layer's structure and bands, and the energy to peel it off the crystal", "method": {"name": "r²SCAN+rVV10", "program": "dft", "known_error": "In our tests its exfoliation energies lay within the wide scatter of measurements for three crystals and 35% under the one measurement for a fourth, and of gapless layers only graphene has been compared, whose work function it put 0.3 eV too low."}, "notes": ["Energies are for each Å² that the layer has in the crystal.", "The layer's values leave out spin–orbit coupling.", "The shortest contact between the crystal's layers is Te–Te.", "The layer was relaxed with about 14 Å of vacuum between its images, keeping its symmetry, and wasn't tested for distortions or unstable vibrations. Its cell is converged to about 0.3% by its stress, with any steps made between relaxations in fixed cells.", "The space group and the ground state are the bulk crystal's, as are the sizes of the errors in the later notes, though their warnings about the method hold for the layer too."], "caution": "Some of these results are doubtful; see the notes after them.", "values": {"exfoliation_energy_meV_per_Å2": 32.3, "exfoliation_energy_meV_per_atom": 163, "exfoliation_energy_without_relaxing_the_layer_meV_per_Å2": 45.1, "exfoliation_energy_from_a_better_stacking_meV_per_Å2": 36.3, "layer_band_gap_eV": 0.0, "layer_states_at_fermi_level_per_eV_per_atom": 0.22, "layer_work_function_eV": 5.09, "layer_magnetic_order": "none", "layer_thickness_between_outermost_nuclei_Å": 3.51, "layer_strain_when_freed_percent": {"least": -10.5, "greatest": -1.8}, "layer_spacing_in_the_crystal_Å": 5.4, "shortest_contact_between_layers_Å": 3.3}, "structure": {"free_layer": {"layer_group_in_its_standard_setting": "p2/m11", "cell": {"a": 3.723, "b": 7.16, "gamma": 90.0}, "columns": ["element", "x", "y", "height_Å"], "atoms": [["Pd", 0.0, 0.0, 0.0], ["In", 0.5, 0.5, 0.0], ["Te", 0.0, 0.2863, -1.754], ["Te", 0.5, 0.8395, -1.562], ["Te", 0.5, 0.1605, 1.562], ["Te", 0.0, 0.7137, 1.754]], "relaxed_in": "r²SCAN+rVV10"}, "bulk_crystal": {"cell": {"a": 12.838, "b": 4.161, "c": 7.293, "beta": 122.68}, "sites": [["Pd", "2a", 0, 0, 0], ["In", "2d", 0, 0.5, 0.5], ["Te", "4i", 0.1415, 0, 0.8241], ["Te", "4i", 0.3649, 0, 0.7277]], "relaxed_in": "r²SCAN+rVV10", "starting_structure": "a calculated one from the Alexandria database"}}, "ground_state": {"method": "r²SCAN+rVV10", "program": "dft", "energy_above_hull_meV_per_atom": 76, "magnetic_order": "none"}, "notes_on_the_results": {"notes": ["By an estimate from runs of rigid layers, the crystal would gain 4.1 meV/Å² by sliding its layers to another stacking."]}, "run_times": {"this_property": ["r²SCAN+rVV10 single point, 12 runs (6 atoms): from 16 s (104 k-points, spin-polarised, cell with vacuum) to 33 s (1,248 k-points) on 16 vCPUs (AMD EPYC), summing to 5.1 min.", "r²SCAN+rVV10 single point, 2 runs (6 atoms, cell with vacuum): 27 s (104 k-points) and 47 s (120 k-points) on 4 vCPUs (Intel Xeon).", "r²SCAN+rVV10 relaxation in a fixed cell, 11 runs (6 atoms, 104 k-points, cell with vacuum): from 9 s (4 steps) to 1.9 min (spin-polarised, 4 steps) on 16 vCPUs, summing to 5.9 min.", "r²SCAN+rVV10 single point with band energies (6 atoms, 120 k-points, bands at 148 k-points, cell with vacuum): 15 s on 16 vCPUs (AMD EPYC).", "Together these used 3.1 vCPU-hours."]}}